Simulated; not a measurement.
{"material": "ZrO2 with La on 12.5% of the cation sites, Si on 6.25% of the cation sites and compensating vacancies on 3.12% of the O sites, stress-free", "wanted": "its permittivity, stiffness and piezoelectric constants", "series": ["Fluorite oxides with 4 La on cation sites, 2 Si on cation sites and 2 anion vacancies, in a cell of 32 formula units, stress-free: the host changes", "ZrO2 with 4 X on cation sites, 2 Si on cation sites and 2 anion vacancies, in a cell of 32 formula units, stress-free: the element X changes", "ZrO2 with 2n La on cation sites, n Si on cation sites and n anion vacancies, in a cell of 32 formula units, stress-free: the number n changes", "ZrO2 with 4 La on cation sites, 2 X on cation sites and 2 anion vacancies, in a cell of 32 formula units, stress-free: the element X changes"], "method": "Plane-wave PAW DFT in our DFT code, at 0 K, in a neutral periodic cell of 32 formula units, Zr26La4Si2O62, with a smooth cutoff centred at 570 eV (510 in HSE06). Structures were searched with the learned potential PET-MAD, and relaxed on the forces of r²SCAN+rVV10. The cations are in one fixed quasi-random arrangement. Vacancies and guest anions are on the lowest sites that a search of each stress-free phase found. The search for the tetragonal phase leans against forms in which Hf and Zr lose their eighth bond, so such a form can lie lower. The cell's edges are relaxed and its angles held, but for the monoclinic one. Values in r²SCAN, PBEsol, LDA and HSE06 are each relaxed again in that functional, on its own lattice. Gaps are between the last filled and the first empty level on four k-points that include Γ, after a search for lower electronic states. Optical permittivities and Born charges are by perturbation theory, on k-points that our DFT code refines. The ions' harmonic response, the stiffness and the Berry phases are by finite differences on the k-point (¼, ¼, ¼), and in HSE06 on those four points.", "definitions": "Permittivities are relative and at fixed strain, stiffnesses are at fixed field, and piezoelectric constants are the proper ones. All are those of one domain, with no part from moving walls, hopping defects or a change of phase. Axes 1, 2 and 3 are x, y and z, which lie along or near each cell's a, b and c. In the polar phase a is the long axis, and c points along the polarisation as counted from the fluorite structure. The tetragonal phase has a cell like the fluorite's, and its fourfold axis is that of its largest shift, which is usually a. d33f is along c, with the plane across it clamped. A mean is a third of the trace. The effective polar frequency is that at which one vibration with all the Born charges' strength would give the ions' part of the permittivity. The shifts are means along axis 3, for a field or a strain along it, and linearity is tested only there. Coordinations are Hoppe's effective ones.", "known_errors": ["Mean errors of r²SCAN+rVV10 against measurements at room temperature, with marks that were set beforehand: monoclinic and polar fluorites' static permittivity, 17% on 4 values (mark 25%); bulk yttria-stabilised zirconia's static permittivity, 21% on 4 values (mark 20%) and 44% on 1 change with doping, which misses; doped tetragonal and cubic films' static permittivity, 41% on 6 values (mark 25%), which misses; yttria-stabilised zirconia's optical permittivity, 9% on 1 value (mark 10%).", "For HfO2 and its alloys alone, the sizes were off by these amounts: static permittivity −31 to +145% (8 values).", "For ZrO2 and its alloys alone, the sizes were off by these amounts: static permittivity −11 to +27% (6 values); optical permittivity +9% (1 value).", "Laboratories differ by up to about half on these permittivities. Stiffnesses, piezoelectric constants, strained films and uncompensated vacancies weren't checked against measurements.", "Against denser k-meshes, in one or two doped cells, the semilocal permittivities, stiffnesses and e33 moved by 0.2% at most, and the shears' e by under 2%, but the one k-point splits tetragonal HfO2's two equal principal values by up to 6%.", "In 16 polar cells VASP, along our DFT code's patterns of shifts, differed on average by 2.9% in the ions' part of ε33, 3.7% in e33 and 0.6% in C33.", "In 3 doped hafnias, the standard deviation between two or three quasi-random arrangements was 0 to 2% in the monoclinic phase's mean static permittivity, 1 to 5% in the polar one's, 18 to 39% in the tetragonal one's and 7 to 43% in e33.", "In 5 doped zirconias, the standard deviation between two or three quasi-random arrangements was 0 to 1% in the monoclinic phase's mean static permittivity, 1 to 10% in the polar one's, 2 to 7% in the tetragonal one's and 3 to 32% in e33."], "doubts": ["Some of these results are doubtful; see the notes after them."], "phases": {"polar orthorhombic (Pca2₁)": {"mean_static_permittivity": {"r²SCAN+rVV10": 28.0, "PBEsol": 34.8, "LDA": 35.6}, "static_permittivity_11_22_33": {"r²SCAN+rVV10": [22.3, 27.7, 33.9], "PBEsol": [24.1, 34.7, 45.7], "LDA": [23.0, 33.2, 50.6]}, "mean_optical_permittivity": {"r²SCAN+rVV10": 4.76, "PBEsol": 5.19, "LDA": 5.18}, "e33_C_per_m2": {"r²SCAN+rVV10": -1.12, "PBEsol": -2.46, "LDA": -2.47}, "e31_C_per_m2": {"r²SCAN+rVV10": -1.87, "PBEsol": -2.57, "LDA": -1.66}, "e32_C_per_m2": {"r²SCAN+rVV10": -0.91, "PBEsol": -1.18, "LDA": -0.67}, "e15_C_per_m2": {"r²SCAN+rVV10": -0.07, "PBEsol": -0.01, "LDA": 0.06}, "e24_C_per_m2": {"r²SCAN+rVV10": 0.44, "PBEsol": 0.74, "LDA": 0.79}, "d33_pm_per_V": {"r²SCAN+rVV10": -1.7, "PBEsol": -7.5, "LDA": -8.0}, "d31_pm_per_V": {"r²SCAN+rVV10": -6.3, "PBEsol": -8.2, "LDA": -3.4}, "d32_pm_per_V": {"r²SCAN+rVV10": 0.0, "PBEsol": 1.5, "LDA": 2.4}, "d15_pm_per_V": {"r²SCAN+rVV10": -1.2, "PBEsol": -0.2, "LDA": 1.3}, "d24_pm_per_V": {"r²SCAN+rVV10": 7.3, "PBEsol": 14.6, "LDA": 13.7}, "d33f_pm_per_V": {"r²SCAN+rVV10": -3.62, "PBEsol": -8.71, "LDA": -7.94}, "C11_C22_C33_GPa": {"r²SCAN+rVV10": [265, 310, 313], "PBEsol": [250, 297, 283], "LDA": [290, 322, 312]}, "C23_C13_C12_GPa": {"r²SCAN+rVV10": [117, 101, 115], "PBEsol": [105, 85, 107], "LDA": [125, 110, 127]}, "C44_C55_C66_GPa": {"r²SCAN+rVV10": [60, 49, 74], "PBEsol": [54, 45, 67], "LDA": [60, 49, 75]}, "Hill_bulk_and_shear_moduli_GPa": {"r²SCAN+rVV10": [172, 71], "PBEsol": [157, 66], "LDA": [182, 71]}, "gap_eV": {"r²SCAN+rVV10": 4.13, "PBEsol": 3.67, "LDA": 3.62}, "lattice_constants_A": {"r²SCAN+rVV10": [5.364, 5.123, 5.157], "PBEsol": [5.343, 5.114, 5.147], "LDA": [5.29, 5.075, 5.108]}, "no_value": {"r²SCAN": "It relaxed to a structure nearer to the tetragonal phase. It ended 0.38 Å rms from the pure tetragonal phase, with 5 atoms over 0.7 Å from its sites, and 29% of the way to the polar phase.", "HSE06": "It distorted past our own limits for counting it as that phase, or changed its variant. It ended 0.37 Å rms from the pure polar phase, with 6 atoms over 0.7 Å from its sites, and 41% of the way to the tetragonal phase."}, "what_explains_them_in_r²SCAN+rVV10": {"volume_per_cation_site_A3": 35.43, "density_g_per_cm3": 5.823, "by_element": {"La": {"coordination": 7.0, "bond_A": 2.428, "bader_charge_e": 2.16, "mean_born_charge_e": 4.27, "shift_against_O_pm_per_MV_per_cm": 10.26, "shift_against_O_pm_per_percent_of_strain": -1.86}, "Zr": {"coordination": 6.2, "bond_A": 2.13, "bader_charge_e": 2.68, "mean_born_charge_e": 5.3, "shift_against_O_pm_per_MV_per_cm": 12.11, "shift_against_O_pm_per_percent_of_strain": -0.84}, "Si": {"coordination": 4.0, "bond_A": 1.66, "bader_charge_e": 3.3, "mean_born_charge_e": 3.63, "shift_against_O_pm_per_MV_per_cm": -0.31, "shift_against_O_pm_per_percent_of_strain": -1.1}, "O": {"coordination": 2.8, "bond_A": 2.077, "bader_charge_e": -1.37, "mean_born_charge_e": -2.62}}, "largest_shear_stress_that_the_held_shape_leaves_GPa": 1.0, "anions'_mean_polar_shift_A": 0.201, "vacancies'_and_guest_anions'_sites": [{"what": "anion vacancy", "bonded_sites": ["Si", "Si", "Zr"], "nearest_dopant_A": 2.1, "nearest_vacancy_A": 5.4}, {"what": "anion vacancy", "bonded_sites": ["La", "Zr", "Zr"], "nearest_dopant_A": 2.1, "nearest_vacancy_A": 5.4}], "effective_polar_frequency_per_cm": 270, "ions'_part_of_the_permittivity_33": {"linear": 29.1, "between fields of ±1 MV/cm": 204.8}, "with_the_ions_clamped": {"e33_C_per_m2": 0.46, "C33_GPa": 396}, "ions'_part_of_e33_C_per_m2": {"linear": -1.59, "between strains of ±0.5%": -1.64}}}, "tetragonal (P4₂/nmc)": {"mean_static_permittivity": {"r²SCAN+rVV10": 27.5, "r²SCAN": 28.7, "PBEsol": 28.3, "LDA": 26.4, "HSE06": 28.4}, "static_permittivity's_principal_values": {"r²SCAN+rVV10": [25.4, 27.2, 29.9], "r²SCAN": [26.4, 28.9, 31.0], "PBEsol": [26.4, 27.5, 31.0], "LDA": [24.6, 25.4, 29.2], "HSE06": [26.8, 28.1, 30.3]}, "mean_optical_permittivity": {"r²SCAN+rVV10": 4.82, "r²SCAN": 4.79, "PBEsol": 5.24, "LDA": 5.23, "HSE06": 4.47}, "Hill_bulk_and_shear_moduli_GPa": {"r²SCAN+rVV10": [189, 64]}, "gap_eV": {"r²SCAN+rVV10": 4.17, "r²SCAN": 4.17, "PBEsol": 3.72, "LDA": 3.74, "HSE06": 5.38}, "lattice_constants_A": {"r²SCAN+rVV10": [5.198, 5.207, 5.153], "r²SCAN": [5.213, 5.223, 5.166], "PBEsol": [5.182, 5.193, 5.139], "LDA": [5.139, 5.148, 5.1], "HSE06": [5.197, 5.206, 5.15]}, "share_of_Hf_and_Zr_with_eight_bonds_of_those_that_vacancies_allow": {"r²SCAN+rVV10": 0.46, "r²SCAN": 0.41, "PBEsol": 0.41, "LDA": 0.51, "HSE06": 0.41}, "what_explains_them_in_r²SCAN+rVV10": {"volume_per_cation_site_A3": 34.87, "density_g_per_cm3": 5.917, "by_element": {"La": {"coordination": 7.6, "bond_A": 2.433, "bader_charge_e": 2.15, "mean_born_charge_e": 4.24, "shift_against_O_pm_per_MV_per_cm": 0.83}, "Zr": {"coordination": 6.6, "bond_A": 2.154, "bader_charge_e": 2.69, "mean_born_charge_e": 5.33, "shift_against_O_pm_per_MV_per_cm": 1.07}, "Si": {"coordination": 4.0, "bond_A": 1.642, "bader_charge_e": 3.31, "mean_born_charge_e": 3.61, "shift_against_O_pm_per_MV_per_cm": 0.54}, "O": {"coordination": 3.1, "bond_A": 2.108, "bader_charge_e": -1.37, "mean_born_charge_e": -2.63}}, "largest_shear_stress_that_the_held_shape_leaves_GPa": 0.9, "anions'_mean_tetragonal_shift_along_a_b_c_A": [0.15, 0.19, 0.01], "vacancies'_and_guest_anions'_sites": [{"what": "anion vacancy", "bonded_sites": ["Si", "Zr", "Zr", "Zr"], "nearest_dopant_A": 2.1, "nearest_vacancy_A": 6.4}, {"what": "anion vacancy", "bonded_sites": ["Zr", "Zr", "Zr", "Zr"], "nearest_dopant_A": 4.2, "nearest_vacancy_A": 6.4}], "effective_polar_frequency_per_cm": 273, "ions'_part_of_the_permittivity_33": {"linear": 25.0, "between fields of ±1 MV/cm": 25.0}}}, "monoclinic (P2₁/c)": {"mean_static_permittivity": {"r²SCAN+rVV10": 20.5, "r²SCAN": 21.3, "PBEsol": 21.5, "LDA": 20.2, "HSE06": 21.6}, "static_permittivity's_principal_values": {"r²SCAN+rVV10": [18.2, 20.5, 22.9], "r²SCAN": [18.9, 21.2, 23.8], "PBEsol": [19.2, 21.4, 23.9], "LDA": [18.0, 20.3, 22.3], "HSE06": [18.6, 21.7, 24.6]}, "mean_optical_permittivity": {"r²SCAN+rVV10": 4.64, "r²SCAN": 4.61, "PBEsol": 5.04, "LDA": 5.04, "HSE06": 4.29}, "Hill_bulk_and_shear_moduli_GPa": {"r²SCAN+rVV10": [160, 74]}, "gap_eV": {"r²SCAN+rVV10": 4.04, "r²SCAN": 4.05, "PBEsol": 3.57, "LDA": 3.56, "HSE06": 5.2}, "lattice_constants_A": {"r²SCAN+rVV10": [5.355, 5.249, 5.228], "r²SCAN": [5.378, 5.269, 5.241], "PBEsol": [5.345, 5.242, 5.217], "LDA": [5.294, 5.197, 5.178], "HSE06": [5.368, 5.266, 5.228]}, "what_explains_them_in_r²SCAN+rVV10": {"angles_deg": [90.0, 90.0, 98.9], "volume_per_cation_site_A3": 36.3, "density_g_per_cm3": 5.683, "by_element": {"La": {"coordination": 6.5, "bond_A": 2.394, "bader_charge_e": 2.15, "mean_born_charge_e": 4.28, "shift_against_O_pm_per_MV_per_cm": 0.79}, "Zr": {"coordination": 6.3, "bond_A": 2.134, "bader_charge_e": 2.67, "mean_born_charge_e": 5.21, "shift_against_O_pm_per_MV_per_cm": 0.67}, "Si": {"coordination": 4.0, "bond_A": 1.663, "bader_charge_e": 3.3, "mean_born_charge_e": 3.82, "shift_against_O_pm_per_MV_per_cm": 0.28}, "O": {"coordination": 2.9, "bond_A": 2.084, "bader_charge_e": -1.37, "mean_born_charge_e": -2.58}}, "largest_shear_stress_that_the_held_shape_leaves_GPa": 3.8, "vacancies'_and_guest_anions'_sites": [{"what": "anion vacancy", "bonded_sites": ["Si", "Zr", "Zr"], "nearest_dopant_A": 2.1, "nearest_vacancy_A": 8.7}, {"what": "anion vacancy", "bonded_sites": ["La", "Zr", "Zr"], "nearest_dopant_A": 2.2, "nearest_vacancy_A": 8.7}], "effective_polar_frequency_per_cm": 320, "ions'_part_of_the_permittivity_33": {"linear": 16.0, "between fields of ±1 MV/cm": 16.0}}}}, "changes": {"from": "ZrO2, stress-free", "the polar phase's mean static permittivity": {"r²SCAN+rVV10": 3.0, "PBEsol": 8.4, "LDA": 11.1, "methods_agree_on_the_sign": "yes"}, "the polar phase's e33, in C/m²": {"r²SCAN+rVV10": 0.54, "PBEsol": -0.9, "LDA": -0.69, "methods_agree_on_the_sign": "no"}, "the polar phase's d33 with its plane clamped, in pm/V": {"r²SCAN+rVV10": 0.81, "PBEsol": -4.42, "LDA": -3.18, "methods_agree_on_the_sign": "no"}, "the tetragonal phase's mean static permittivity": {"r²SCAN+rVV10": -21.2, "r²SCAN": -28.1, "PBEsol": -23.2, "LDA": -13.8, "HSE06": -23.9, "methods_agree_on_the_sign": "yes"}, "the monoclinic phase's mean static permittivity": {"r²SCAN+rVV10": 0.7, "r²SCAN": 1.2, "PBEsol": 0.9, "LDA": 0.7, "HSE06": 2.4, "methods_agree_on_the_sign": "yes"}}, "r²SCAN+rVV10_structure_of_the_polar_phase": {"cell_A": [[10.728, 0.0, 0.0], [0.0, 10.247, 0.0], [0.0, 0.0, 10.314]], "fractional_positions": {"La": "0.9938 0.9979 0.9938; 0.5014 0.5102 0.5043; 0.5054 0.2513 0.2468; 0.2478 0.5126 0.7591", "Zr": "0.9844 0.9959 0.4940; 0.0000 0.7535 0.7349; 0.0068 0.7580 0.2547; 0.9869 0.4977 0.0048; 0.9941 0.4830 0.4960; 0.0311 0.2402 0.7428; 0.0162 0.2597 0.2506; 0.7627 0.9971 0.7422; 0.7665 0.9971 0.2439; 0.7363 0.7638 0.0098; 0.7315 0.7732 0.5003; 0.7647 0.4852 0.2549; 0.7259 0.2677 0.9922; 0.7337 0.2493 0.4981; 0.4766 0.9933 0.0025; 0.4874 0.9921 0.5126; 0.5162 0.7577 0.2472; 0.4823 0.4980 0.9992; 0.5038 0.2561 0.7566; 0.2666 0.9784 0.7565; 0.2655 0.9931 0.2672; 0.2332 0.7695 0.0231; 0.2257 0.7545 0.4933; 0.2594 0.4928 0.2495; 0.2348 0.2626 0.0076; 0.2477 0.2541 0.5054", "Si": "0.7978 0.4495 0.7092; 0.5140 0.7549 0.7470", "O": "0.8488 0.8415 0.8598; 0.8841 0.8588 0.6124; 0.8597 0.8638 0.3718; 0.8727 0.8497 0.1279; 0.0358 0.5958 0.8399; 0.8371 0.5907 0.6464; 0.9193 0.5998 0.3443; 0.8207 0.6000 0.0718; 0.8331 0.4112 0.8591; 0.8948 0.3517 0.6261; 0.8713 0.3561 0.3776; 0.8836 0.3601 0.1222; 0.9164 0.1054 0.8109; 0.8305 0.0981 0.5732; 0.9346 0.0935 0.3227; 0.8126 0.1087 0.0830; 0.6002 0.8429 0.8522; 0.6513 0.9256 0.6027; 0.6104 0.8817 0.3737; 0.6314 0.9002 0.1169; 0.5966 0.6887 0.6278; 0.6702 0.6440 0.3519; 0.5753 0.6599 0.0753; 0.5870 0.3807 0.8846; 0.6672 0.3928 0.6475; 0.6390 0.3879 0.3763; 0.6391 0.4042 0.1190; 0.6776 0.1523 0.8192; 0.5667 0.1703 0.5727; 0.6843 0.1377 0.3419; 0.5746 0.1557 0.0508; 0.3471 0.8741 0.9031; 0.4161 0.8545 0.6658; 0.3622 0.8517 0.3950; 0.3833 0.8581 0.1412; 0.4545 0.6282 0.8231; 0.3225 0.6159 0.5742; 0.4213 0.5983 0.2914; 0.3053 0.5931 0.0383; 0.3548 0.3557 0.8772; 0.3849 0.3486 0.6285; 0.3487 0.3694 0.3779; 0.3713 0.3749 0.1186; 0.4275 0.0913 0.8317; 0.3239 0.0819 0.5892; 0.4204 0.0790 0.3500; 0.3318 0.1006 0.0963; 0.1209 0.8420 0.8683; 0.1364 0.8801 0.6289; 0.1077 0.8900 0.3785; 0.1387 0.8907 0.1428; 0.0723 0.6440 0.5797; 0.1707 0.6551 0.3275; 0.0653 0.6587 0.0913; 0.0942 0.3584 0.8884; 0.1340 0.3786 0.6185; 0.1127 0.3936 0.3722; 0.1302 0.4036 0.1253; 0.1717 0.1265 0.8447; 0.0846 0.1415 0.5800; 0.1812 0.1553 0.3374; 0.0865 0.1658 0.0969"}}, "notes_on_the_results": {"doubts": ["In every method the polar cell lies 26 to 28% of the way from the pure phase to the tetragonal phase, so its piezoelectric constants can be far from an undistorted one's.", "The polar phase's ions don't respond linearly to fields of ±1 MV/cm in r²SCAN+rVV10, so its linear values may hold only for much smaller ones.", "The methods disagree widely on the polar phase's e33, in C/m²: from -2.47 to -1.12.", "In every method the tetragonal cell has distorted with the cell's own period, and only 41 to 51% of the Hf and Zr that could have eight bonds keep them. That can halve its permittivity."]}, "run_times": ["one phase's search with PET-MAD, and its r²SCAN+rVV10 relaxations in our DFT code, 6 runs (94 atoms): 1,491 to 9,671 s each on 8 vCPUs (AMD EPYC, Intel Xeon).", "r²SCAN+rVV10 relaxations and responses to fields and strains, for 3 phases, in our DFT code (94 atoms): 15,964 s on 8 vCPUs (Intel Xeon).", "the phases relaxed again in r²SCAN, in our DFT code, with steps from PET-MAD (94 atoms): 797 s on 8 vCPUs (Intel Xeon).", "r²SCAN relaxations and responses to fields and strains, for 2 phases, in our DFT code (94 atoms): 835 s on 16 vCPUs (Intel Xeon).", "the phases relaxed again in PBEsol, in our DFT code, with steps from PET-MAD (94 atoms): 157 s on 8 vCPUs (AMD EPYC).", "PBEsol relaxations and responses to fields and strains, for 3 phases, in our DFT code (94 atoms): 2,598 s on 8 vCPUs (Intel Xeon).", "the phases relaxed again in LDA, in our DFT code, with steps from PET-MAD (94 atoms): 479 s on 8 vCPUs (Intel Xeon).", "LDA relaxations and responses to fields and strains, for 3 phases, in our DFT code (94 atoms): 4,695 s on 8 vCPUs (Intel Xeon).", "HSE06 relaxations and responses to fields and strains, for 3 phases, in our DFT code (94 atoms): 12,940 s on 16 vCPUs (AMD EPYC)."]}